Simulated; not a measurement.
{"formula": "Na2FeTeO6", "space_group": "R3", "property": "relaxed structure and formation energy", "method": {"name": "r²SCAN+U (U = 2.5 eV on Fe)", "program": "dft", "known_error": "On oxides and halides with a U in our tests, it missed measured formation enthalpies by 0.03 eV per atom and volumes by 1% on average. Its competing phases and elements may have used any of our builds. Put on one zero, their energies agreed within 0.13 meV per atom in nine of ten, but about one magnetic run in fifty ended in another state."}, "notes": ["A learned potential took the relaxation's first steps, and DFT finished it. No distortion of lower symmetry was looked for, except any that an order of spins or orbitals brings, so the crystal may be unstable against one.", "The values with spin–orbit coupling rest on a further run, with no atom moved and the spins started along c. All the others leave it out.", "The hull is built from a list of measured and predicted phases of these elements, in the same method. Most of those were relaxed by a learned potential and then loosely by DFT, which in a few left the potential's cell as it was.", "The energies of the metals with a U, and of O₂, F₂ and Cl₂, each have a shift that is fitted to measured formation enthalpies.", "A label such as Na1 counts that element's sites, in the structure's order.", "The formation energy is relative to bcc Na, Fe's fitted energy, trigonal Te and O₂'s fitted energy.", "In our tests on oxides, the gap in r²SCAN with a U missed measured ones by 0.5 eV on average, and was about as often too wide as too narrow.", "r²SCAN+U can choose the wrong magnetic order, or give one to a crystal that really has none."], "caution": "Some of these results are doubtful; see the notes after them.", "values": {"formation_energy_eV_per_atom": -1.56, "energy_above_hull_meV_per_atom": 16, "band_gap_eV": 0.46, "gap_is_direct": false, "least_direct_gap_eV": 0.58, "density_g_per_cm3": 4.41, "volume_Å3_per_atom": 12.25, "magnetic_order": "ferromagnetic", "kind_of_order_is_decided_in_this_method": false, "net_moment_μB_per_formula_unit": 4.0, "formation_energy_with_spin_orbit_eV_per_atom": -1.553, "band_gap_with_spin_orbit_eV": 0.46, "dimensions_of_bonding": 3, "is_polar": true, "nearest_neighbours_Å": {"Te–O": 1.92, "Fe–O": 1.94, "Na–O": 2.28}, "neighbours": {"Na1": "6 O (3 at 2.28 and 3 at 2.54 Å) [NaO₆ octahedron, uneven bonds, angles 64 to 99°]", "Na2": "6 O (3 at 2.31 and 3 at 2.49 Å) [NaO₆ octahedron, angles 67 to 100°]", "Fe": "6 O (3 at 1.94 and 3 at 1.99 Å) [FeO₆ octahedron, angles 79 to 99°]", "Te": "6 O (3 at 1.92 and 3 at 1.94 Å) [TeO₆ octahedron, angles 80 to 99°]", "O1": "1 Te at 1.92 Å, 1 Fe at 1.99 Å (Te–O–Fe 100°) and 2 Na at 2.28 and 2.49 Å", "O2": "1 Fe at 1.94 Å, 1 Te at 1.94 Å (Fe–O–Te 101°) and 2 Na at 2.31 and 2.54 Å"}, "shortest_distances_of_other_pairs_Å": {"Na–Na": 3.11, "Na–Fe": 3.11}, "lowest_mixture_of_other_formulas": [{"formula": "Na2TeO4", "space_group": "P4_122", "share_of_atoms": 0.7, "formation_energy_eV_per_atom": -1.643, "structure_is_by_analogy": true}, {"formula": "Fe2O3", "space_group": "R-3c", "share_of_atoms": 0.25, "formation_energy_eV_per_atom": -1.703, "structure_is_from": "the Materials Project"}, {"formula": "O2", "share_of_atoms": 0.05}], "energy_above_that_mixture_meV_per_atom": 16}, "structure": {"cell": {"a": 5.182, "c": 15.808}, "sites": [["Na", "3a", 0, 0, 0], ["Na", "3a", 0, 0, 0.2803], ["Fe", "3a", 0, 0, 0.4772], ["Te", "3a", 0, 0, 0.8002], ["O", "9b", 0.0041, 0.3894, 0.0683], ["O", "9b", 0.0573, 0.712, 0.5402]], "relaxed_in": "r²SCAN+U (U = 2.5 eV on Fe)", "before_relaxation": {"source": "a calculated one, made by putting other elements into a structure from the Materials Project or the Crystallography Open Database and relaxing it with the learned potential PET-OMat", "space_group": "R3", "cell": {"a": 5.265, "c": 15.981}, "sites": [["Na", "3a", 0, 0, 0], ["Na", "3a", 0, 0, 0.2755], ["Fe", "3a", 0, 0, 0.474], ["Te", "3a", 0, 0, 0.7977], ["O", "9b", 0.0036, 0.3927, 0.0654], ["O", "9b", 0.0614, 0.714, 0.538]]}}, "notes_on_the_results": {"notes": ["Through its 6 O, Na1 shares a face with 1 Te, edges with 3 Na, and corners with 6 Fe and 3 Te. Through its 6 O, Na2 shares a face with 1 Fe, edges with 3 Na, and corners with 3 Fe and 6 Te. Through its 6 O, Fe shares a face with 1 Na, edges with 3 Te, and corners with 9 Na. Through its 6 O, Te shares a face with 1 Na, edges with 3 Fe, and corners with 9 Na.", "Another structure of this formula, one from our own calculations in space group C2/c, is level with the crystal, and has nearly the same volume.", "The magnetic order is undecided, since the lowest states are too close to rank with confidence.", "A distortion to a lower symmetry strains the crystal by up to 2.5% and shifts atoms by up to 0.08 Å, which is averaged out in the structure that is given. Before that averaging, Fe has 6 O at 1.87 to 2.12 Å.", "Occupations of the d shells' natural orbitals, out of 1 for each spin, with U = 2.5 eV on Fe: Fe, majority 1.00 × 2, 0.99 × 2, 0.74 and minority 0.36, 0.31, 0.15, 0.14, 0.10.", "The electrons with a U may settle in several states, and this is the lowest that a search found in this cell.", "The band gap is indirect, from Γ to the zone-boundary point k = (0, 0.5, 1). Both edges of the gap belong to the majority spin. The least direct gap within one spin lies at the zone-boundary point k = (0, 0.5, 1). Here k is in the reciprocal axes of the conventional cell."]}, "run_times": {"relaxation_and_ground_state": ["r²SCAN+U single point, 15 runs (10 atoms): from 11 s (81 k-points, spin-polarised) to 55 s (320 k-points, spin-polarised, light settings) on 4 vCPUs (Intel Xeon), summing to 7.0 min.", "r²SCAN+U single point, 40 runs: from 10 s (10 atoms, 196 k-points, spin-polarised, light settings) to 7.2 min (40 atoms, 256 k-points, spin-polarised) on 16 vCPUs, summing to 24 min.", "r²SCAN+U search for the lowest filling of the orbitals, 4 runs (10 atoms, spin-polarised, light settings): from 14 s (25 k-points) to 22 s (3×3×3 k-mesh) on 4 vCPUs (Intel Xeon), summing to 69 s.", "r²SCAN+U relaxation, 8 runs: from 16 s (10 atoms, 98 k-points, spin-polarised, 7 steps) to 8.2 min (40 atoms, 84 k-points, spin-polarised, 16 steps) on 16 vCPUs, summing to 12 min.", "r²SCAN+U single point (10 atoms, 245 k-points, light settings): 34 s on 4 vCPUs (Intel Xeon).", "r²SCAN+U single point with band energies, 3 runs (10 atoms, 336 k-points, spin-polarised): from 20 s (bands at 38 k-points) to 68 s (bands at 546 k-points) on 16 vCPUs, summing to 2.1 min.", "r²SCAN+U single point with band energies (10 atoms, 100 k-points, bands at 20 k-points, spin-polarised): 55 s on 4 vCPUs (Intel Xeon).", "r²SCAN+U+SOC single point with band energies (10 atoms, 100 k-points, bands at 20 k-points): 19 s on 16 vCPUs (AMD EPYC).", "Together these used 11 vCPU-hours."]}}